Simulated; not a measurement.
{"formula": "CaMg6Si2", "space_group": "P4/mmm", "property": "Bader charges", "method": {"name": "r²SCAN, with Bader's analysis of the density", "program": "our DFT code", "known_error": "In our tests on over 100 crystals, our DFT code's and VASP's mean charges of an element differed by 0.01 e in the median, and by about 0.3 e at most, in perchlorates, where our DFT code's match a calculation with all the electrons."}, "notes": ["Sites are numbered by element in the order of the structure's list, and are given only where an element's atoms differ by 0.05 e or more.", "A Bader charge is not an oxidation state: in a salt it's usually smaller, and in an alloy it also counts how the atoms share the space.", "Our own script averages the atoms' charges, and gives any maximum of the density on a bond between two like atoms of a non-metal or metalloid to those atoms.", "Electrons between the atoms, as in an electride, count as an atom's unless the density has a maximum there."], "values": {"mean_charges_e": {"Ca": 1.4, "Mg": 0.57, "Si": -2.41}, "charges_of_unlike_sites_e": {"Mg1": -0.79, "Mg2": -0.55, "Mg3": 1.19}, "mean_basin_volumes_Å3": {"Ca": 15.3, "Mg": 16.7, "Si": 40.8}}, "structure": {"cell": {"a": 4.368, "c": 10.324}, "sites": [["Ca", "1a", 0, 0, 0], ["Mg", "1b", 0, 0, 0.5], ["Mg", "1d", 0.5, 0.5, 0.5], ["Mg", "4i", 0, 0.5, 0.2727], ["Si", "2h", 0.5, 0.5, 0.1159]], "relaxed_in": "r²SCAN", "starting_structure": "a calculated one from the Alexandria database"}, "ground_state": {"method": "r²SCAN", "program": "our DFT code", "energy_above_hull_meV_per_atom": 66, "magnetic_order": "none"}, "run_times": {"this_property": ["Our DFT code, r²SCAN single point with Bader charges (9 atoms, 432 k-points): 21 s on 4 vCPUs (Intel Xeon)."]}}